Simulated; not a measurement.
{"formula": "C8H16N2O6Zn", "space_group": "P2_1/c", "property": "effective masses", "method": {"name": "r²SCAN+rVV10 without spin–orbit coupling or phonons, as the bare bands' conductivity masses, averaged over each edge's carriers at 300 K", "program": "The DFT code and BoltzTraP2 26.3.1"}, "notes": ["A carrier's mass is the harmonic mean over directions.", "The distance to the next band is the least at one k-point, among the states within 0.1 eV of the edge.", "Values are capped at 50 mₑ. A heavier mass is only rough, and the interpolation's noise can make it far too light.", "Coordinates of k are in the reciprocal axes of the conventional cell.", "The remaining notes are on the crystal's structure and ground state.", "The gap in r²SCAN+rVV10 is typically 20 to 30% too narrow, by our tests."], "caution": "Some of these results are doubtful; see the notes after them.", "structure": {"cell": {"a": 6.279, "b": 7.212, "c": 11.704, "beta": 102.9}, "sites": [["N", "4e", 0.3386, 0.1384, 0.0161], ["H", "4e", 0.0404, 0.5838, 0.7281], ["H", "4e", 0.1119, 0.7333, 0.1707], ["H", "4e", 0.2422, 0.0914, 0.4614], ["H", "4e", 0.32, 0.1926, 0.8383], ["H", "4e", 0.355, 0.6453, 0.3637], ["H", "4e", 0.4407, 0.1006, 0.5949], ["H", "4e", 0.4263, 0.0519, 0.192], ["H", "4e", 0.4164, 0.7264, 0.57], ["Zn", "2a", 0, 0, 0], ["C", "4e", 0.1083, 0.1484, 0.6066], ["C", "4e", 0.2941, 0.1688, 0.5435], ["C", "4e", 0.4386, 0.1367, 0.9129], ["C", "4e", 0.4993, 0.0574, 0.1159], ["O", "4e", 0.0376, 0.7279, 0.4077], ["O", "4e", 0.1044, 0.6314, 0.6645], ["O", "4e", 0.1037, 0.0067, 0.6681]], "relaxed_in": "r²SCAN+rVV10", "starting_structure": "a measured one from the Crystallography Open Database"}, "values": {"electron_mass_mₑ": 5.6, "electron_masses_by_direction_mₑ": {"at 11° from c": 4.3, "along b": 6.2, "at 11° from the normal to the bc plane": 6.8}, "electron_density_of_states_mass_mₑ": 8.2, "effective_density_of_conduction_states_at_300_K_per_cm3": 5.9e+20, "conduction_bottom_at": "near k = (0.5, 0.28, 0)", "distance_to_the_next_conduction_band_eV": 0.0, "hole_mass_mₑ": 3.6, "hole_masses_by_direction_mₑ": {"along b": 2.1, "along a": 2.9, "normal to the ab plane": "over 50"}, "hole_density_of_states_mass_mₑ": 9.1, "effective_density_of_valence_states_at_300_K_per_cm3": 6.9e+20, "valence_top_at": "zone-boundary point k = (0, 0.5, 0.5)", "distance_to_the_next_valence_band_eV": 0.0}, "ground_state": {"method": "r²SCAN+rVV10", "program": "dft", "energy_above_hull_meV_per_atom": 118, "magnetic_order": "none"}, "notes_on_the_results": {"notes": ["Holes, whose edge lies at the zone-boundary point k = (0, 0.5, 0.5): 2.09 mₑ along b, 2.87 along a and 230 normal to the ab plane, with a harmonic mean of 3.61. Their density-of-states mass, with all bands and valleys, is 9.13 mₑ. Two bands meet at the edge.", "The remaining notes are on the crystal's structure and ground state.", "Its volume ends 6% smaller than in the measured structure from which it began. The calculation leaves out thermal and zero-point expansion."], "on_the_method": {"known_error": "We have no test on bands as narrow as its electrons' and holes', whose masses depend strongly on the functional, and whose real carriers often hop as small polarons."}}, "run_times": {"this_property": ["r²SCAN+rVV10 single point with band energies, 7 runs (66 atoms, 24 k-points): from 7 s (bands at 2 k-points) to 60 s (bands at 255 k-points) on 16 vCPUs (AMD EPYC), summing to 4.1 min.", "BoltzTraP2, band interpolation and Boltzmann transport (66 atoms, 6 bands, 522 irreducible k-points): 12 s on 4 vCPUs (AMD EPYC).", "Together these used 66 vCPU-minutes."]}}